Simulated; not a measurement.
{"formula": "CaMgGe2O6", "space_group": "C2/c", "property": "point defect", "of": {"defect": "La on Ca's site"}, "method": {"name": "DD-RSH-CAM supercell at one k-point, with the atoms held where r²SCAN left them after a search in PBEsol, and corrected for its size", "program": "VASP 6.6.1, with our DFT code for the band gap and the permittivities, and pydefect 0.10.1 for the correction", "known_error": "Seventeen donors' levels were 0.19 eV from measured ones on average, but the six deeper than 0.1 eV were 0.4 off and the worst 1.7."}, "notes": ["Charges from +1 to −1 were calculated, in a supercell of 80 atoms whose images lie 10.1 Å apart. There, at one mean-value k-point, away from Γ, VASP relaxed nine defect structures with PBEsol, and then, with r²SCAN, the best at each charge that the defect held. A relaxation stops, often at its first step in the second functional, once it is predicted to gain under 4 meV more in the first or 8 meV in the second, and that gain is counted. One that runs out of steps may have up to 50 meV left. The size correction (after Kumagai and Oba) uses a static permittivity of 8.4 to 9.5 by axis.", "This La has its usual valence at a charge of +1, so at −1 the last electrons may be trapped on the host's atoms beside it. Only the nearest neighbours are listed, so longer bonds may be left out.", "In our tests on nine oxides of Zn, Cd or main-group metals, DD-RSH-CAM's gap was always wider than the measured one, by 0.7 eV on average. So this gap may be too wide, and levels may lie nearer one edge or both than is given.", "The remaining notes are on the crystal's structure and ground state.", "The gap in r²SCAN is typically 20 to 30% too narrow, by our tests."], "caution": "Some of these results are doubtful; see the notes after them.", "values": {"host_band_gap_eV": 7.15, "stable_charges": null, "transition_levels": [{"charges": "+1/-1", "above_valence_band_eV": null, "below_conduction_band_eV": null}]}, "structure": {"cell": {"a": 10.124, "b": 8.95, "c": 5.432, "beta": 105.28}, "sites": [["Ca", "4e", 0, 0.1949, 0.25], ["Mg", "4e", 0, 0.5886, 0.25], ["Ge", "8f", 0.2156, 0.0991, 0.7727], ["O", "8f", 0.1081, 0.4089, 0.1333], ["O", "8f", 0.1355, 0.2633, 0.6591], ["O", "8f", 0.1411, 0.0286, 0.0144]], "relaxed_in": "r²SCAN", "starting_structure": "a calculated one from the Materials Cloud three-dimensional crystals database, as copied in the data set Massive Atomic Diversity"}, "ground_state": {"method": "r²SCAN", "program": "our DFT code", "energy_above_hull_meV_per_atom": 0, "magnetic_order": "none"}, "notes_on_the_results": {"notes": ["VASP then ran DD-RSH-CAM on two of the defect's structures and on the perfect cell, with the atoms held. Those are the states that were stable in r²SCAN or might become so, and the hybrid hasn't tested any other charge. The valence-band top is the perfect cell's highest level, moved by r²SCAN's step from its k-point to the true top, and the gap of 7.2 eV is DD-RSH-CAM's by our DFT code. DD-RSH-CAM's share of exact exchange falls from 100% at short range to 31% at long range, which is the inverse of the crystal's electronic permittivity, and is half way between at 0.3 Å.", "As the Fermi level rises through the gap, the defect's charge seems to go from +1 to −1. (+1/−1) isn't settled: at a charge of 0, the search for a trapped electron found only one that has at most a quarter of its orbital on any one atom, and whose depth this method can't give. Such a carrier can still be a small polaron that one atom shares with its neighbours. By r²SCAN or r²SCAN+rVV10, with the self-interaction taken out, most that we examined had over two thirds of their orbital on seven atoms. Whatever that state's energy, the charges +1 and −1 cross 6.09 eV above the valence-band top and 1.06 eV below the conduction-band bottom, so the donor level is at least that deep. The charge of −1 may not be stable at all, since the state at a charge of 0 may lie lower.", "Counting from the valence-band top, the study from r²SCAN's energies, in HSE06's gap of 5.2 eV, has (+1/−1) unsettled at 4.51 eV. Not all of that study's levels are settled.", "At a charge of +1, it has 8 O at 2.41 to 2.62 Å, where Ca had 8 O at 2.36 to 2.65 Å. At a charge of −1, it has 8 O at 2.21 to 2.68 Å, where Ca had 8 O at 2.36 to 2.65 Å, and one Ge atom has moved 0.9 Å off its site.", "At a charge of −1, DD-RSH-CAM leaves a force of 1.1 eV/Å, net of any in the perfect cell, on an atom, so that state might gain up to some tenths of an eV by relaxing.", "Where La has a partly filled d or f shell, its levels are less sure, since its structures and spins are r²SCAN's, and a hybrid too can misplace such a shell. At a charge of −1 the extra electrons spread widely from each of the search's usual starting structures that settled in PBEsol, whose conduction band lies too low. So four distorted starting structures were relaxed again at a k-point where that band lies 0.70 eV higher. The lowest structure that kept those electrons localised was relaxed in r²SCAN at the usual k-point, and kept them there too."]}, "run_times": {"this_property": ["Our DFT code, r²SCAN DFPT permittivity and Born charges with their ground state (20 atoms, 48 k-points, further k-points of its own for the field's response): 20 s on 16 vCPUs (AMD EPYC).", "Our DFT code, RPA@r²SCAN dielectric matrix at one q-point with its ground state (20 atoms, 2 k-points, 990 empty bands, 150 eV screening cutoff): 21 s on 16 vCPUs (AMD EPYC).", "Our DFT code, DD-RSH-CAM single point (20 atoms, 30 k-points): 63 s on 16 vCPUs (AMD EPYC).", "Our DFT code, DD-RSH-CAM's screened stand-in single point with band energies (20 atoms, 30 k-points, bands at 1 k-point): 75 s on 16 vCPUs (AMD EPYC).", "Our DFT code, r²SCAN single point (20 atoms, 48 k-points): 13 s on 4 vCPUs (AMD EPYC).", "Our DFT code, HSE06 single point with band energies (20 atoms, 30 k-points, bands at 1 k-point): 58 s on 16 vCPUs (AMD EPYC).", "Our DFT code, r²SCAN single point with band energies (20 atoms, 90 k-points, bands at 4 k-points): 18 s on 4 vCPUs (AMD EPYC).", "Our DFT code, r²SCAN DFPT Γ-point phonons, permittivity and Born charges with their ground state (20 atoms, 48 k-points, further k-points of its own for the field's response): 53 s on 16 vCPUs (Intel Xeon).", "pydefect, finite-size charge corrections, 19 runs: 2 to 3 s each on 4 vCPUs, summing to 42 s.", "Its runs, timed or not, include those on the perfect crystal, and the semilocal search for the defect's structures."]}}